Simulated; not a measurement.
{"molecule": "Co(CO)2(NO)(PH3)", "what": "The cross section and rate for the ionisation of dicarbonyl(nitrosyl)(phosphine)cobalt by electrons, with its polarisability, in the gas", "formula": "C2H3CoNO3P", "ligands": {"CO": "carbonyl", "NO": "nitrosyl", "PH3": "phosphine"}, "about": "Each species is calculated as one molecule in vacuum, in its lowest form found. Molecules are chosen to fill series, and some have never been made.", "series": ["The ions of Co(CO)2(NO)L (L neutral), in the gas"], "method": {"structure": "The lowest form found of the neutral, a singlet, from starts that the learned potential OrbMol-v2 proposed. It was relaxed in ωB97X-D3(BJ), in PySCF.", "cross_section": "The binary-encounter-Bethe (BEB) model of Kim and Rudd (Phys. Rev. A 50, 3954), a formula with no fitted constant, on the binding and kinetic energies of Hartree–Fock orbitals from PySCF 2.15.1. Those are in def2-TZVP. The level with the largest share (76%) of the orbital that ωB97X-D3(BJ)'s ion lacks is moved to ωB97M-V's vertical ionisation energy, as is any that lies above that, and the others keep Hartree–Fock's energies, which are often too deep. The rates depend strongly on those levels, so they're rougher than the peak. It's the total over all the ions that a collision gives, but leaves out excitation followed by autoionisation. Orbitals of like energies are listed together. Atoms beyond Ne have that basis uncontracted, and SBKJC core potentials, after Huo and Kim (Chem. Phys. Lett. 319, 576). Ionisation from those cores is left out.", "on_G₀W₀'s_levels": "The same sum, on ωB97X-D3(BJ)'s orbitals in that basis, with their binding energies from PySCF's G₀W₀ (density-fitted, by analytic continuation), and with no level moved. Each estimates a band of the photoelectron spectrum, without spin–orbit coupling, though beyond about 20 eV a real band often breaks up into satellites. Levels that DFT puts deeper than 40 eV only keep DFT's energies, and are marked so. A level's make-up is Löwdin's, in the free atoms' orbitals. Each spin has levels of its own, which only roughly stand for the ion's multiplets.", "dipole_and_polarisability": "ωB97M-V without its VV10 term, in PySCF, with all electrons in x2c-TZVPPall and diffuse functions. The polarisability is the electronic part alone, from the dipole in small static fields."}, "checks_against_measurements": ["On 1 measured peak cross section of a transition metal's compound, BEB on Hartree–Fock's levels is off by 0.30 Å² (2.0%), but that is too few to judge. BEB on G₀W₀'s levels is off by 9.7%.", "The rates, and the cross sections away from the peak, aren't checked.", "On 23 measured first photoelectron bands of transition metals' compounds (mostly closed shells), G₀W₀ is off by a mean of 0.25 eV (2.6%) and at most 0.7 eV, which passes the limit of 5% that was set beforehand. Their deeper levels aren't checked.", "On 16 measured polarisabilities (of hydrides, halides, three metallocenes and OsO4), ωB97M-V is off by a mean of 0.31 Å³ (3.6%), which passes the limit of 6% that was set beforehand, as do its trends. It had no case like this one, so this counts as unchecked."], "doubts": ["Some of these results are doubtful; see the notes after them."], "vertical_ionisation_energy_eV": {"ωB97M-V": 7.69, "PBE0-D3(BJ)": 7.82, "r²SCAN-D4": 8.11, "B2GP-PLYP-D3(BJ)": 7.59, "CCSD(T)": 7.9}, "Hartree–Fock_orbitals_[binding_eV,kinetic_eV,electrons]": [[7.4, 67.1, 1, "moved to the ionisation energy"], [9.4, 71.6, 2, "moved to the ionisation energy"], [11.5, 54.3, 1], [12.6, 97.5, 1], [13.0, 83.5, 1], [13.4, 169.7, 1], [13.5, 66.6, 1], [13.7, 92.6, 1], [14.1, 104.9, 1], [14.3, 84.3, 1], [15.7, 33.6, 2], [15.8, 21.4, 1], [15.8, 24.5, 1], [16.5, 118.5, 2], [17.2, 55.3, 3], [17.7, 94.1, 1], [17.8, 54.4, 2], [18.0, 119.8, 2], [18.2, 62.8, 1], [18.3, 56.5, 2], [19.0, 56.2, 3], [19.0, 135.5, 1], [19.7, 130.4, 1], [20.3, 142.4, 1], [22.2, 87.6, 1], [22.3, 70.7, 3], [23.0, 87.2, 1], [24.9, 12.0, 2], [26.5, 71.3, 1], [39.1, 73.1, 1], [41.3, 77.7, 5], [77.2, 113.4, 3], [85.8, 116.2, 2], [87.2, 116.6, 1], [121.1, 60.1, 1], [128.8, 61.0, 1], [309.5, 436.1, 4], [424.5, 601.9, 2], [561.5, 794.4, 6]], "BEB_cross_section_Å²": {"8 eV": 0.0622, "10 eV": 0.494, "12 eV": 0.914, "15 eV": 1.68, "20 eV": 3.73, "30 eV": 8.02, "50 eV": 12.4, "70 eV": 13.9, "100 eV": 14.4, "200 eV": 12.6, "500 eV": 8.05, "1000 eV": 5.07}, "its_peak": {"eV": 96, "Å²": 14.4}, "BEB_rate_coefficient_for_Maxwellian_electrons_m³_per_s": {"kT = 2 eV": {"value": 5.3e-16, "with_the_methods'_highest_and_lowest_ionisation_energies": [4.1e-16, 5.6e-16]}, "kT = 3 eV": {"value": 3e-15, "with_the_methods'_highest_and_lowest_ionisation_energies": [2.5e-15, 3.1e-15]}, "kT = 5 eV": {"value": 1.6e-14, "with_the_methods'_highest_and_lowest_ionisation_energies": [1.5e-14, 1.6e-14]}, "kT = 10 eV": {"value": 8.3e-14, "with_the_methods'_highest_and_lowest_ionisation_energies": [7.9e-14, 8.4e-14]}}, "on_G₀W₀'s_levels": {"G₀W₀_levels_[binding_eV,kinetic_eV,electrons,make-up]": [[7.9, 92.0, 2, "32% O 2p, 30% N 2p"], [8.1, 146.5, 1, "64% Co 3d"], [8.5, 118.8, 1, "42% Co 3d, 25% P 3p"], [8.6, 157.3, 2, "67% Co 3d"], [8.7, 155.2, 2, "68% Co 3d"], [9.5, 183.1, 2, "84% Co 3d"], [11.9, 42.1, 1, "59% P 3p"], [12.2, 88.5, 1, "42% P 3p, 41% Co 3d"], [14.5, 23.3, 2, "46% H 1s, 42% P 3p"], [14.6, 20.1, 2, "47% H 1s, 44% P 3p"], [14.7, 59.5, 1, "32% C 2s, 24% C 2p"], [14.8, 56.6, 2, "47% O 2p, 36% N 2p"], [14.9, 83.8, 1, "31% O 2p, 26% Co 3d"], [15.8, 56.1, 6, "60% O 2p, 28% C 2p"], [15.8, 63.1, 2, "45% O 2p, 25% C 2p"], [16.1, 55.0, 4, "56% O 2p, 21% N 2p"], [16.4, 67.8, 1, "45% O 2p"], [17.0, 70.3, 1, "45% O 2p, 20% N 2p"], [18.9, 70.4, 3, "51% O 2p, 21% C 2s"], [19.1, 65.1, 1, "43% O 2p, 24% C 2s"], [20.5, 73.3, 1, "36% N 2s, 20% O 2s"], [21.8, 32.0, 1, "40% P 3s, 26% H 1s"], [21.9, 11.8, 1, "56% P 3s, 35% H 1s"], [22.1, 54.2, 1, "27% N 2s"], [34.9, 78.4, 5, "55% O 2s"], [35.7, 77.3, 1, "49% O 2s, 26% N 2s"], [67.9, 113.9, 3, "99% Co 3p", "DFT's"], [69.9, 114.9, 3, "99% Co 3p", "DFT's"], [106.9, 60.2, 2, "96% Co 3s", "DFT's"], [283.0, 435.4, 4, "99% C 1s", "DFT's"], [395.3, 601.4, 2, "100% N 1s", "DFT's"], [525.1, 793.7, 6, "100% O 1s", "DFT's"]], "BEB_cross_section_Å²": {"8 eV": 0.00784, "10 eV": 0.509, "12 eV": 1.17, "15 eV": 2.27, "20 eV": 5.48, "30 eV": 10.8, "50 eV": 15.9, "70 eV": 17.5, "100 eV": 17.8, "200 eV": 15.4, "500 eV": 9.83, "1000 eV": 6.18}, "its_peak": {"eV": 92, "Å²": 17.9}, "BEB_rate_coefficient_for_Maxwellian_electrons_m³_per_s": {"kT = 2 eV": 6.2e-16, "kT = 3 eV": 3.9e-15, "kT = 5 eV": 2.2e-14, "kT = 10 eV": 1.1e-13}, "agreement": "Its first level, at 7.90 eV, is 3% above ωB97M-V's vertical ionisation energy without its spin–orbit shift. Its peak is 24% above that on Hartree–Fock's levels, and its rate at kT = 3 eV is 30% above theirs."}, "in_ωB97M-V": {"dipole_moment_D": 3.35, "mean_polarisability_Å³": 15.6}, "atoms_in_ωB97X-D3(BJ)_Å": "Co 0.000 0.000 0.000; C -1.010 -1.463 -0.423; O -1.652 -2.369 -0.661; C -0.087 0.992 -1.532; O -0.147 1.634 -2.468; N -0.271 0.769 1.473; O -0.458 1.302 2.492; P 2.051 -0.844 -0.161; H 2.412 -1.705 -1.215; H 3.155 0.025 -0.259; H 2.543 -1.639 0.893", "notes_on_the_results": {"doubts": ["In ωB97M-V, Co(CO)2(NO)(PH3) is a mixture of spins (⟨S²⟩ is 0.82, against 0.00 for a pure singlet), and no energy is corrected for that.", "In ωB97M-V, Co(CO)2(NO)(PH3)⁺ at the neutral's structure is a mixture of spins (⟨S²⟩ is 1.25, against 0.75 for a pure doublet), and no energy is corrected for that."]}, "run_times": ["ωB97X-D3(BJ) relaxations of a neutral species, with its vibrations, and its single points in four functionals and with spin–orbit coupling, and its ions at that structure, its Hartree–Fock orbitals and its dipole in small fields, in PySCF (11 atoms): 3,151 s on 8 vCPUs (AMD EPYC).", "ωB97X-D3(BJ) single points of a neutral and its cation, with the neutral's Hartree–Fock orbitals and G0W0 levels, in PySCF (11 atoms): 384 s on 8 vCPUs (AMD EPYC)."]}